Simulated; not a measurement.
{"formula": "Ag3Sn", "space_group": "Pmmn", "property": "Seebeck coefficient against doping and temperature", "of": {"carriers": "holes"}, "method": {"name": "Boltzmann equation at a constant relaxation time, on r²SCAN's bands with spin–orbit coupling", "program": "The DFT code and BoltzTraP2 26.3.1", "known_error": "In our tests on six undoped semimetals at 300 K, it had the wrong sign in four, and missed the measured coefficients by 9 to 177 μV/K. In later tests with the DFT code on ScAs and WSi₂, whose bands overlap by over 1 eV, it had the right signs, and missed their small coefficients by up to 7 μV/K. Our only test on a doped crystal whose bands overlap by over 0.1 eV in r²SCAN was Cu₃SbSe₄, which is really a semiconductor, and there it missed measured coefficients by up to 340 μV/K."}, "notes": ["Each mass is that of one parabolic band with as many holes and the same conductivity or Seebeck coefficient. Those are of the holes alone, and count the undoped crystal's own among them. The Seebeck mass is null where no such band was found.", "The values without an axis are for grains of all orientations side by side.", "While one sign of carrier conducts, the coefficient depends on how the relaxation time changes with energy, and not on its length. The second set of values has scattering in proportion to the density of states, which in doped crystals missed measurements by more, nearly always falling short, and sometimes had the wrong sign. Among undoped semimetals it had the measured sign in CoSi, NbP, NbAs, TaAs and ScAs, but on r²SCAN's bands not in Fe₂VAl.", "Doping only moves the Fermi level in the static crystal's bands, which is crude at 10²¹ per cm³. Phonon drag and polarons are left out, and whether the crystal can be so doped or so heated isn't calculated.", "The remaining notes are on the crystal's structure and ground state.", "r²SCAN puts grey tin, the reference for Sn, about 0.1 eV per atom too far below white tin, the metal (against the real difference in Mehl et al., arXiv:2010.07168). So a metal's formation energy can be about 0.1 eV too high for each Sn atom, as our fit to measured intermetallics also finds, with a wide scatter. That changes its energy above the hull only where elemental Sn is a competing phase."], "caution": "Some of these results are doubtful; see the notes after them.", "values": {"seebeck_coefficient_microvolt_per_K": null}, "structure": {"origin_choice": 2, "cell": {"a": 4.801, "b": 6.005, "c": 5.219}, "sites": [["Ag", "2a", 0.25, 0.25, 0.1731], ["Ag", "4e", 0.25, 0.0004, 0.6623], ["Sn", "2b", 0.25, 0.75, 0.1679]], "relaxed_in": "r²SCAN", "starting_structure": "a measured one from the Crystallography Open Database"}, "ground_state": {"method": "r²SCAN", "program": "dft", "energy_above_hull_meV_per_atom": 19, "magnetic_order": "none"}, "notes_on_the_results": {"notes": ["The interpolation misses further points by about 28 meV, which is more than our check allows. So the figures are only a guide, and aren't counted as this crystal's values.", "The undoped crystal's own electrons and holes change the coefficient by 10 μV/K or more up to 10²¹ per cm³ at 300 K, up to 10²¹ at 600 K and up to 10²¹ at 900 K, and the second set's often at heavier doping and lower temperature too. Those values hang on the overlap, and on giving electrons and holes the same relaxation time. r²SCAN can close a real gap.", "The bands have an overlap of 4.24 eV, against an overlap of 4.33 eV without spin–orbit coupling. A narrow gap or an overlap can change much with the method, and these results with it.", "Within 0.3 eV of their top, the valence bands have maxima at a point near k = (0.06, 0.5, 0.49) (2 valleys), at a point near k = (0.12, 0.5, 0.29) (4 valleys, 0.01 eV lower) and at a point near k = (0, 0.28, 0.35) (4 valleys, 0.12 eV lower). Here k is in the reciprocal axes of the conventional cell. Valleys with a barrier of under 15 meV between them count as one.", "BoltzTraP2 interpolated the bands from 814 k-points that symmetry leaves distinct, and misses further points in and around the overlap by about 28 meV.", "If the real crystal has a gap, even HSE06 may leave it too narrow or closed, since the structure was relaxed without one, which can move the bonds that set it.", "The undoped values hang on the overlap, and the coefficient above all on the assumption that electrons and holes have the same relaxation time. At 300, 600 and 900 K the two sets disagree even in its sign, so the bands alone don't settle it.", "The highest power factor is sought among the dopings of 10¹⁷ to 10²¹ per cm³ that give the coefficient the carriers' own sign, and leave the Fermi level within 0.5 eV of the overlap. At 600 and 900 K it is still rising at one of those limits. At 300, 600 and 900 K its coefficient is under 100 μV/K in size, so the carriers' own conduction of heat would leave a poor thermoelectric."]}, "run_times": {"this_property": ["r²SCAN+SOC single point with band energies, 4 runs (8 atoms, 360 k-points): from 19 s (bands at 56 k-points) to 41 s (bands at 258 k-points) on 16 vCPUs (AMD EPYC), summing to 2.3 min.", "BoltzTraP2, band interpolation and Boltzmann transport (8 atoms, 15 bands, 814 irreducible k-points): 32 s on 4 vCPUs (Intel Xeon).", "BoltzTraP2, band interpolation and search for valleys (8 atoms, 15 bands, 814 irreducible k-points): 21 s on 4 vCPUs (Intel Xeon).", "Together these used 41 vCPU-minutes."]}}